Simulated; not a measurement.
{"formula": "LaRhAgSn2", "space_group": "P4/nmm", "property": "Mössbauer parameters", "of": {"nucleus": "119Sn"}, "method": {"name": "r²SCAN", "program": "dft", "known_error": "In our tests its isomer shifts missed 27 measured ones by 0.12 mm/s on average, and its splittings were typically a quarter off, and too large for tin(II)."}, "notes": ["The parameters are for atoms at rest. Velocities are for the γ ray of 23.87 keV. The splitting has the sign of eQVzz, for the excited level's tabulated quadrupole moment Q of −132 mb (Stone, IAEA, INDC(NDS)-0833, 2021). A site's number counts its element's sites in the structure's order.", "The isomer shift is against CaSnO₃ or SnO₂, from the density at the nucleus by a straight line that is fitted to the measured shifts of 27 sites. How well it ranks similar crystals hasn't been tested.", "Spin–orbit coupling is left out, which can move the gradients at and beside Sn. In our tests it moved some heavy elements' by next to nothing, and Bi's in Bi₂Se₃ by over half."], "values": {"sites": {"Sn1": {"isomer_shift_mm_per_s": 1.65, "quadrupole_splitting_mm_per_s": 0.53, "Vzz_1e21_V_per_m2": -6.38, "asymmetry": 0, "Vzz_axis": "along c"}, "Sn2": {"isomer_shift_mm_per_s": 1.81, "quadrupole_splitting_mm_per_s": 0.1, "Vzz_1e21_V_per_m2": -1.16, "asymmetry": 0, "Vzz_axis": "along c (towards a neighbouring Rh)"}}, "mean_isomer_shift_mm_per_s": 1.73}, "structure": {"origin_choice": 2, "cell": {"a": 4.594, "c": 10.981}, "sites": [["La", "2c", 0.25, 0.25, 0.2564], ["Rh", "2c", 0.25, 0.25, 0.6188], ["Ag", "2a", 0.75, 0.25, 0], ["Sn", "2b", 0.75, 0.25, 0.5], ["Sn", "2c", 0.25, 0.25, 0.8528]], "relaxed_in": "r²SCAN", "starting_structure": "a guess, made by putting other elements into another crystal's structure, and relaxing or resizing it with learned potentials"}, "ground_state": {"method": "r²SCAN", "program": "dft", "energy_above_hull_meV_per_atom": 0, "magnetic_order": "none"}, "notes_on_the_results": {"notes": ["At Sn2, a coarser mesh of k-points changes the quadrupole splitting by 0.01 mm/s.", "By Löwdin's projections, Sn1's valence shell holds 1.33 s and 2.72 p electrons, of which the p orbital along the axis of Vzz holds 0.99 electrons, and the two across it 0.86 each on average; Sn2's valence shell holds 1.46 s and 3.17 p electrons, of which the p orbital along the axis of Vzz holds 1.01 electrons, and the two across it 1.08 each on average. These counts move charge from anions to cations, so they compare only between sites with like neighbours, and to about 0.03 electron. In our tests an imbalance of under 0.2 electron followed the gradient poorly. In a few test crystals an s electron was worth about +3.6 mm/s of shift, and a p electron −0.4."]}, "run_times": {"this_property": ["r²SCAN single point with electric field gradients (10 atoms, 1,620 k-points): 22 s on 16 vCPUs (AMD EPYC).", "r²SCAN single point with electric field gradients (10 atoms, 784 k-points): 38 s on 4 vCPUs (AMD EPYC).", "r²SCAN single point (10 atoms, 384 k-points): 28 s on 4 vCPUs (AMD EPYC).", "Together these used 10 vCPU-minutes."]}}